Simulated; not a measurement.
{"material": "amorphous SiO₂/largely crystalline HfO₂ with an oxide layer of 75% Ge and 25% Al", "family": "dipole layers between amorphous silica and largely crystalline hafnia", "design": {"dopant": "Ge", "codopant": "Al", "share": 25}, "added_cations_1e14_per_cm2": {"Al": 1.81, "Ge": 5.44}, "method": "Learned potentials made this structure. NEP89 quenched the two films, and PET-MAD relaxed them, and then, with every mass set to 25 u, melted the middle of the stack at 5000 K, held it at 3200 K for 4.5 ps, cooled it to 1400 K in 9 ps and then to 100 K, and relaxed it. r²SCAN at 500 eV (PAW, Γ point, dipole correction) then relaxed it for up to 12 steps, towards 0.12 eV/Å. Atoms tagged 0 stayed where the potentials put them, and those tagged 2 moved as one body. The undoped stacks' and crystalline oxides' values were calculated beforehand in the DFT code, with the same PAW files. A threshold shift is the vacuum step of a blank, which is the same stack with a layer of HfO₂, less this stack's.", "check_against_measurements": "This method missed its check: for six elements, differences between mean shifts were 0.32 V off, where 0.25 was allowed and predicting no change gives 0.44. That supports a large change's direction, and not its size. The other quantities are unchecked. Measured with Al alone, in other stacks: +40 mV for each 10¹⁴/cm² (Suarez-Segovia et al., IEEE Electron Device Letters), and +0.12 V for 0.56 nm of its oxide (Zheng et al., IEEE Transactions on Electron Devices, 2022). No measured shift was compared for Ge.", "limits": "There is no silicon channel, gate metal or fixed charge, and the layer was put at the interface by hand. The potentials have no explicit long-range electrostatics. PET-MAD's energies favour large dipoles more than r²SCAN's do, so it probably exaggerates differences between layers. The slab's free faces can set its gap. The melt's height is fixed by an assumed volume for each oxide, which the added thickness mostly repeats.", "note": "This is one small glass. Its step scatters from glass to glass by 0.6 to 1.2 V, depending on the layer, so only the mean of many is a prediction. A state's shares are as the DFT code divides it among the atoms, and another division would give other shares.", "zero_of_the_shifts": "The blank only adds HfO₂ to HfO₂, which should shift nothing, yet its vacuum step lies 0.26 ± 0.05 V from that of the stack with no layer, for an unknown cause. So the zero of these shifts is unsure by about that much, and those from the blank were mostly more negative than the measured ones.", "threshold_shift_of_all_cells_V": {"mean": 0.017, "standard_error": 0.077, "cells": 126, "mean_from_the_stack_with_no_layer": 0.277}, "r2SCAN": {"vacuum_step_hafnia_less_silica_eV": -1.754, "slab_gap_eV": 4.295, "highest_filled_state_shares": {"Si": 0.0, "O": 0.95, "Hf": 0.03, "Al": 0.0, "Ge": 0.02}, "lowest_empty_state_shares": {"Si": 0.01, "O": 0.5, "Hf": 0.33, "Al": 0.01, "Ge": 0.15}, "threshold_shift_V": 0.149, "largest_force_left_eV_per_angstrom": 0.055, "dopants": {"Al": {"effective_coordination_number": 3.6, "oxygen_bond_angstrom": 1.761, "share_of_its_oxygens_on_Si": 0.25, "share_of_its_oxygens_on_Hf": 0.25}, "Ge": {"effective_coordination_number": 3.93, "oxygen_bond_angstrom": 1.754, "share_of_its_oxygens_on_Si": 0.21, "share_of_its_oxygens_on_Hf": 0.37}}, "Si_O_Si_bridges": 45, "oxygens_on_one_Si": 6, "O_O_bonds": 0}, "structure_from_the_learned_potentials": {"cell_angstrom": [10.5, 10.5, 29.0], "elements": "Si Si O O Si O O Si O Si Si Si O O O O Si Si O O O O Si O O O O O Si O Si O O O O O Si O Si O Si O O O O O O O O O Si O Si Si Si Si O Si O O O O O Si Si O O O O O O Si O Hf O Hf O O O O O O O O O Hf O Hf Hf O O O O O O Hf Hf O Hf Hf O O O O O O Hf Hf O Hf Hf Hf O O Hf O Hf O O Hf O Hf O O Hf Hf O Hf O O O O O O Hf O O O O Hf O Hf O O O O O O Al O O Ge O Ge O Ge Ge O O O O Ge Al O Ge O O", "tags": "01100001000110100010110101011010010101101011100000010111000111101101010122212111112121121221121211112112222111212221222222221211222111221122111111111111111111111111111", "positions_angstrom": [[4.136, 7.156, 6.323], [7.346, 9.994, 12.378], [7.613, 2.29, 10.709], [8.192, 3.64, 8.641], [0.783, 10.255, 5.975], [3.46, 0.611, 9.007], [5.888, 6.121, 8.541], [4.049, 6.414, 11.591], [10.328, 5.417, 7.919], [1.398, 2.364, 6.468], [1.23, 7.497, 5.894], [6.767, 7.13, 12.705], [8.607, 9.387, 11.475], [1.045, 3.868, 6.044], [2.603, 2.816, 9.994], [9.166, 0.664, 8.84], [3.33, 0.616, 7.399], [4.938, 7.411, 8.938], [5.299, 6.43, 12.616], [4.761, 0.127, 6.86], [6.314, 2.55, 13.014], [7.699, 6.995, 11.355], [5.347, 4.935, 7.519], [2.68, 0.91, 11.845], [4.253, 4.158, 8.428], [6.566, 8.716, 12.99], [7.31, 9.97, 7.076], [1.338, 6.502, 9.856], [9.054, 7.855, 11.015], [4.71, 5.647, 6.203], [8.671, 3.35, 10.17], [0.608, 2.029, 7.849], [0.932, 1.259, 5.339], [1.058, 0.579, 10.024], [3.703, 7.352, 7.881], [3.895, 4.947, 10.945], [5.804, 9.42, 7.144], [5.072, 2.644, 10.6], [10.276, 4.004, 12.429], [8.168, 1.87, 6.694], [10.5, 1.454, 9.196], [9.794, 10.191, 6.571], [7.796, 0.496, 13.605], [6.243, 0.352, 11.522], [2.597, 6.896, 12.158], [0.265, 6.257, 5.45], [1.03, 7.616, 7.523], [5.348, 8.243, 6.076], [2.071, 10.156, 6.993], [5.714, 8.797, 8.648], [7.937, 3.423, 7.067], [10.149, 2.727, 10.07], [8.584, 0.428, 7.318], [2.576, 1.201, 10.26], [3.975, 3.676, 9.968], [1.18, 6.441, 11.476], [6.418, 3.913, 6.891], [10.377, 4.962, 6.357], [2.784, 7.264, 5.466], [4.451, 7.472, 10.443], [2.007, 8.555, 15.142], [8.983, 4.347, 11.418], [7.464, 7.105, 19.406], [0.256, 6.779, 8.688], [6.25, 1.982, 11.482], [1.0, 4.898, 11.874], [2.973, 2.084, 6.77], [9.504, 7.575, 9.44], [0.846, 8.879, 5.123], [9.481, 8.2, 15.123], [8.918, 4.305, 6.112], [7.101, 1.843, 14.279], [3.534, 0.313, 23.812], [10.154, 7.311, 22.349], [6.02, 2.062, 22.049], [8.747, 5.573, 19.81], [6.018, 5.561, 22.056], [4.646, 7.455, 20.173], [4.544, 9.279, 18.154], [9.849, 2.021, 18.268], [2.942, 5.455, 14.898], [3.825, 7.474, 16.603], [0.769, 9.059, 22.057], [2.709, 4.68, 17.68], [0.767, 5.562, 22.062], [0.59, 7.406, 18.429], [0.36, 0.025, 16.333], [2.241, 2.062, 23.441], [5.982, 0.343, 18.742], [8.783, 3.81, 23.817], [8.744, 2.067, 21.853], [3.676, 0.06, 15.85], [2.068, 0.23, 19.942], [3.497, 2.068, 21.857], [5.155, 5.624, 18.507], [10.154, 3.811, 22.346], [3.124, 2.006, 19.714], [4.542, 1.839, 17.923], [0.679, 3.646, 18.3], [8.527, 2.088, 19.736], [6.019, 9.06, 22.054], [7.476, 4.084, 19.407], [9.85, 0.287, 20.138], [3.495, 9.059, 21.86], [3.532, 3.811, 23.815], [8.741, 5.56, 21.861], [2.24, 5.56, 23.446], [3.243, 9.016, 19.772], [7.356, 0.355, 20.195], [8.495, 9.064, 19.751], [2.24, 9.06, 23.444], [0.571, 0.315, 18.328], [8.783, 0.314, 23.808], [8.781, 7.311, 23.819], [7.489, 9.06, 23.442], [1.98, 9.101, 18.004], [10.157, 0.312, 22.34], [6.342, 3.81, 23.867], [3.492, 5.56, 21.859], [7.491, 2.062, 23.438], [3.532, 7.31, 23.814], [4.907, 0.312, 22.343], [6.344, 0.313, 23.867], [1.092, 3.81, 23.873], [3.451, 5.462, 19.647], [7.489, 5.56, 23.444], [0.979, 6.68, 16.638], [5.824, 3.662, 18.306], [1.094, 0.312, 23.867], [1.091, 7.313, 23.877], [6.341, 7.312, 23.869], [1.862, 1.949, 18.135], [7.05, 1.976, 18.245], [3.184, 2.724, 15.439], [4.903, 3.811, 22.342], [8.743, 9.057, 21.859], [10.251, 5.536, 18.506], [2.194, 7.11, 19.621], [0.769, 2.063, 22.054], [4.904, 7.309, 22.343], [0.233, 3.633, 16.348], [5.881, 7.52, 18.116], [9.864, 9.002, 18.281], [9.885, 3.713, 20.222], [8.209, 2.771, 14.996], [0.494, 10.19, 13.54], [6.881, 7.381, 16.454], [0.248, 2.474, 12.666], [3.272, 9.169, 16.732], [9.888, 7.384, 20.263], [10.39, 7.381, 11.862], [4.366, 1.596, 16.055], [4.591, 0.35, 20.22], [3.509, 4.315, 16.124], [7.574, 6.461, 13.911], [8.232, 6.966, 15.44], [0.335, 9.365, 15.055], [7.066, 9.27, 18.28], [5.22, 4.045, 16.423], [5.991, 1.428, 15.41], [4.68, 3.59, 20.031], [9.382, 4.047, 15.369], [1.141, 1.01, 12.693], [2.135, 3.838, 19.931], [2.401, 6.899, 15.708], [9.891, 4.679, 13.84], [8.642, 5.424, 16.191]]}, "structure_after_r2SCAN": {"cell_angstrom": [10.5, 10.5, 29.0], "elements": "Si Si O O Si O O Si O Si Si Si O O O O Si Si O O O O Si O O O O O Si O Si O O O O O Si O Si O Si O O O O O O O O O Si O Si Si Si Si O Si O O O O O Si Si O O O O O O Si O Hf O Hf O O O O O O O O O Hf O Hf Hf O O O O O O Hf Hf O Hf Hf O O O O O O Hf Hf O Hf Hf Hf O O Hf O Hf O O Hf O Hf O O Hf Hf O Hf O O O O O O Hf O O O O Hf O Hf O O O O O O Al O O Ge O Ge O Ge Ge O O O O Ge Al O Ge O O", "tags": "01100001000110100010110101011010010101101011100000010111000111101101010122212111112121121221121211112112222111212221222222221211222111221122111111111111111111111111111", "positions_angstrom": [[4.136, 7.156, 6.323], [7.38, 9.915, 12.325], [7.636, 2.26, 10.709], [8.192, 3.64, 8.641], [0.783, 10.255, 5.975], [3.46, 0.611, 9.007], [5.888, 6.121, 8.541], [4.034, 6.381, 11.575], [10.328, 5.417, 7.919], [1.398, 2.364, 6.468], [1.23, 7.497, 5.894], [6.775, 7.05, 12.618], [8.636, 9.321, 11.426], [1.045, 3.868, 6.044], [2.612, 2.801, 9.997], [9.166, 0.664, 8.84], [3.33, 0.616, 7.399], [4.938, 7.411, 8.938], [5.284, 6.404, 12.594], [4.761, 0.127, 6.86], [6.295, 2.434, 12.99], [7.657, 6.958, 11.234], [5.347, 4.935, 7.519], [2.718, 0.866, 11.831], [4.253, 4.158, 8.428], [6.63, 8.631, 12.968], [7.31, 9.97, 7.076], [1.338, 6.47, 9.844], [9.046, 7.789, 10.973], [4.71, 5.647, 6.203], [8.671, 3.336, 10.159], [0.608, 2.029, 7.849], [0.932, 1.259, 5.339], [1.05, 0.587, 10.05], [3.703, 7.352, 7.881], [3.915, 4.911, 10.938], [5.804, 9.42, 7.144], [5.094, 2.6, 10.566], [10.298, 3.915, 12.376], [8.168, 1.87, 6.694], [10.502, 1.451, 9.192], [9.794, 10.191, 6.571], [7.862, 0.417, 13.528], [6.28, 0.275, 11.465], [2.575, 6.832, 12.154], [0.265, 6.257, 5.45], [1.03, 7.616, 7.523], [5.348, 8.243, 6.076], [2.071, 10.156, 6.993], [5.714, 8.797, 8.648], [7.937, 3.423, 7.067], [10.157, 2.737, 10.047], [8.584, 0.428, 7.318], [2.588, 1.189, 10.259], [3.992, 3.645, 9.959], [1.168, 6.364, 11.455], [6.418, 3.913, 6.891], [10.377, 4.962, 6.357], [2.784, 7.264, 5.466], [4.423, 7.454, 10.436], [2.02, 8.276, 14.938], [8.991, 4.325, 11.406], [7.511, 6.754, 19.136], [0.256, 6.779, 8.688], [6.262, 1.908, 11.443], [1.023, 4.812, 11.832], [2.973, 2.084, 6.77], [9.511, 7.576, 9.407], [0.846, 8.879, 5.123], [9.497, 8.007, 14.931], [8.918, 4.305, 6.112], [7.102, 1.705, 14.222], [3.554, -0.038, 23.59], [10.174, 6.959, 22.126], [6.04, 1.71, 21.826], [8.782, 5.242, 19.582], [6.038, 5.209, 21.833], [4.683, 7.131, 19.949], [4.57, 8.956, 17.917], [9.879, 1.675, 18.064], [2.961, 5.148, 14.671], [3.829, 7.151, 16.373], [0.789, 8.708, 21.834], [2.757, 4.36, 17.48], [0.787, 5.21, 21.839], [0.628, 7.067, 18.203], [0.418, -0.248, 16.145], [2.261, 1.71, 23.218], [6.02, 0.008, 18.524], [8.803, 3.458, 23.595], [8.764, 1.715, 21.63], [3.679, -0.24, 15.648], [2.109, -0.116, 19.735], [3.516, 1.717, 21.634], [5.205, 5.3, 18.301], [10.174, 3.46, 22.123], [3.165, 1.67, 19.508], [4.556, 1.533, 17.722], [0.71, 3.302, 18.134], [8.55, 1.751, 19.512], [6.039, 8.709, 21.831], [7.526, 3.75, 19.162], [9.882, -0.062, 19.928], [3.515, 8.708, 21.637], [3.552, 3.459, 23.592], [8.761, 5.209, 21.638], [2.26, 5.208, 23.223], [3.282, 8.679, 19.546], [7.39, 0.013, 19.976], [8.529, 8.718, 19.528], [2.26, 8.708, 23.221], [0.612, -0.019, 18.134], [8.803, -0.038, 23.585], [8.801, 6.959, 23.596], [7.509, 8.708, 23.219], [2.015, 8.764, 17.789], [10.177, -0.04, 22.118], [6.362, 3.458, 23.644], [3.512, 5.209, 21.636], [7.511, 1.71, 23.215], [3.551, 6.959, 23.591], [4.927, -0.04, 22.12], [6.364, -0.039, 23.644], [1.112, 3.458, 23.65], [3.488, 5.128, 19.42], [7.509, 5.208, 23.221], [0.993, 6.36, 16.402], [5.857, 3.343, 18.085], [1.114, -0.04, 23.644], [1.111, 6.962, 23.654], [6.361, 6.96, 23.647], [1.897, 1.616, 17.941], [7.074, 1.643, 18.043], [3.186, 2.426, 15.242], [4.923, 3.459, 22.119], [8.763, 8.706, 21.636], [10.326, 5.198, 18.331], [2.232, 6.774, 19.394], [0.789, 1.711, 21.831], [4.924, 6.957, 22.12], [0.243, 3.372, 16.204], [5.894, 7.2, 17.874], [9.899, 8.664, 18.063], [9.913, 3.367, 20.008], [8.156, 2.657, 14.986], [0.521, 10.017, 13.361], [6.852, 7.177, 16.189], [0.235, 2.371, 12.61], [3.289, 8.848, 16.501], [9.915, 7.05, 20.041], [10.349, 7.26, 11.84], [4.356, 1.294, 15.873], [4.629, 0.004, 20.0], [3.534, 4.021, 15.906], [7.631, 6.271, 13.722], [8.261, 6.772, 15.256], [0.374, 9.134, 14.842], [7.09, 8.928, 18.089], [5.243, 3.747, 16.203], [6.007, 1.145, 15.303], [4.723, 3.258, 19.815], [9.393, 3.884, 15.287], [1.133, 0.906, 12.592], [2.179, 3.501, 19.734], [2.405, 6.601, 15.461], [9.93, 4.572, 13.801], [8.668, 5.276, 16.099]]}, "run_times": ["melt and quench of 2 cells with the learned potential PET-MAD, 64 runs (167 atoms): 1,915 to 5,042 s each on 4 vCPUs (AMD EPYC, Intel Xeon).", "r²SCAN relaxation, 128 runs (167 atoms): 102 to 1,306 s each on 16 vCPUs (AMD EPYC, Intel Xeon).", "HSE06 single point, 4 runs (167 atoms): 376 to 426 s each on 16 vCPUs (AMD EPYC)."]}